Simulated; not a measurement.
{"formula": "Sr4Bi2O", "space_group": "I4mm", "property": "dielectric response", "method": {"name": "r²SCAN perturbation theory for the field, and r²SCAN+rVV10 finite displacements for the vibrations, at 0 K", "program": "dft", "known_error": "In our tests against measurements, in r²SCAN, electronic permittivities of main-group and closed-shell compounds were typically 4% too high (65 crystals), and static ones from 20 to 40 were 16% off (20, mostly measured at room temperature)."}, "notes": ["In our tests on crystals that have gaps under 1.5 eV and no Pb or Bi, the electronic permittivity was up to 40% off.", "The indices and the reflectance, at normal incidence, hold well below the gap and above the vibrations, and the polarisability is by Clausius and Mossotti's relation. A single permittivity is a mean over directions, and the single index and the reflectance follow from the mean electronic permittivity. The principal indices are listed lowest first, and the birefringence is their spread.", "Tensors have x along a and y in the plane of a and b, and a Born tensor is that of the atom at its site's listed position, with a row for each direction of the field. An element's sites are numbered in the structure's order.", "The listed frequencies are harmonic, at Γ and transverse, with each degenerate set given once. Stability away from Γ wasn't calculated.", "The static permittivity is for a cell that keeps its shape, so it leaves out any part from a piezoelectric strain.", "The remaining notes are on the crystal's structure and ground state.", "Without spin–orbit coupling, the gap in r²SCAN+rVV10 of a compound of Pb, Bi or Po can be far wider than the real one, as it is in PbTe and Bi₂Te₃.", "With spin–orbit coupling a gap in r²SCAN+rVV10 is usually too narrow, so it needn't be nearer the real one than the gap without."], "caution": "Some of these results are doubtful; see the notes after them.", "values": {"static_permittivity": 22.6, "electronic_permittivity": 8.1, "ionic_permittivity": 14.5, "refractive_index": 2.85, "principal_refractive_indices": [2.772, 2.882, 2.882], "birefringence": 0.11, "reflectance_below_the_gap": 0.23, "electronic_polarisability_Å3_per_formula_unit": 36.7, "static_permittivity_tensor": [[17.9, 0, 0], [0, 17.9, 0], [0, 0, 32.0]], "electronic_permittivity_tensor": [[8.31, 0, 0], [0, 8.31, 0], [0, 0, 7.69]], "born_charges_e": [{"site": "Sr1", "mean": 2.38, "tensor": [[2.45, 0, 0], [0, 2.45, 0], [0, 0, 2.22]]}, {"site": "Sr2", "mean": 2.32, "tensor": [[2.43, 0, 0], [0, 2.43, 0], [0, 0, 2.09]]}, {"site": "Sr3", "mean": 2.27, "tensor": [[2.63, 0, 0], [0, 1.99, 0], [0, 0, 2.21]]}, {"site": "Bi1", "mean": -3.01, "tensor": [[-3.01, 0, 0], [0, -3.01, 0], [0, 0, -3.0]]}, {"site": "Bi2", "mean": -3.02, "tensor": [[-3.08, 0, 0], [0, -3.08, 0], [0, 0, -2.9]]}, {"site": "O", "mean": -3.22, "tensor": [[-3.42, 0, 0], [0, -3.42, 0], [0, 0, -2.83]]}], "infrared_active_frequencies_cm-1": [55, 58, 85, 89, 90, 98, 104, 119, 158, 227, 287], "permittivity_that_each_adds": [0.0, 6.38, 3.44, 0.26, 1.15, 0.01, 0.91, 0.04, 0.33, 0.51, 1.44], "other_optical_frequencies_cm-1": [95], "highest_polar_longitudinal_frequency_cm-1": 325}, "structure": {"cell": {"a": 4.995, "c": 17.521}, "sites": [["Sr", "2a", 0, 0, 0], ["Sr", "2a", 0, 0, 0.3353], ["Sr", "4b", 0, 0.5, 0.1631], ["Bi", "2a", 0, 0, 0.5253], ["Bi", "2a", 0, 0, 0.8028], ["O", "2a", 0, 0, 0.1549]], "relaxed_in": "r²SCAN+rVV10", "starting_structure": "a calculated one from the Materials Project"}, "ground_state": {"method": "r²SCAN+rVV10", "program": "dft", "energy_above_hull_meV_per_atom": 0, "magnetic_order": "none"}, "notes_on_the_results": {"notes": ["The least direct gap is only 1.38 eV in r²SCAN+rVV10, whose gaps are usually too narrow, and spin–orbit coupling is left out, so the electronic permittivity and the figures that follow from it may be far off.", "Of the 14.5 that the ions add to the mean permittivity, 6.38 comes from the vibration at 58 cm⁻¹ (kinetic energy 62% Sr and 28% O), 3.44 from that at 85 cm⁻¹ (72% Sr and 28% Bi) and 1.44 from that at 287 cm⁻¹ (94% O). The polar vibrations' mean frequency, weighted by what each adds and taken over inverse squares, is 73 cm⁻¹.", "The lowest optical vibration's kinetic energy is 82% Bi and 18% Sr, and the highest one's 94% O."]}, "run_times": {"this_property": ["r²SCAN+rVV10 finite-difference Γ-point phonons with their ground state, 2 runs (7 atoms): 40 s (100 k-points) and 2.0 min (392 k-points) on 16 vCPUs (AMD EPYC).", "r²SCAN DFPT permittivity and Born charges with their ground state (7 atoms, 100 k-points, further k-points of its own for the field's response): 29 s on 16 vCPUs (AMD EPYC).", "Together these used 51 vCPU-minutes."]}}